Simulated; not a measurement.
{"material": "amorphous SiO₂/largely crystalline HfO₂ with an oxide layer of 75% Al and 25% Ti", "family": "dipole layers between amorphous silica and largely crystalline hafnia", "design": {"dopant": "Al", "codopant": "Ti", "share": 25}, "added_cations_1e14_per_cm2": {"Al": 5.44, "Ti": 1.81}, "method": "Learned potentials made this structure. NEP89 quenched the two films, and PET-MAD relaxed them, and then, with every mass set to 25 u, melted the middle of the stack at 5000 K, held it at 3200 K for 4.5 ps, cooled it to 1400 K in 9 ps and then to 100 K, and relaxed it. r²SCAN at 500 eV (PAW, Γ point, dipole correction) then relaxed it for up to 12 steps, towards 0.12 eV/Å. Atoms tagged 0 stayed where the potentials put them, and those tagged 2 moved as one body. The undoped stacks' and crystalline oxides' values were calculated beforehand in the DFT code, with the same PAW files. A threshold shift is the vacuum step of a blank, which is the same stack with a layer of HfO₂, less this stack's.", "check_against_measurements": "This method missed its check: for six elements, differences between mean shifts were 0.32 V off, where 0.25 was allowed and predicting no change gives 0.44. That supports a large change's direction, and not its size. The other quantities are unchecked. Measured with Al alone, in other stacks: +40 mV for each 10¹⁴/cm² (Suarez-Segovia et al., IEEE Electron Device Letters), and +0.12 V for 0.56 nm of its oxide (Zheng et al., IEEE Transactions on Electron Devices, 2022). Measured with Ti alone, in other stacks: about +0.25 V for 1 nm of its oxide (Maeng et al., Applied Physics Letters 96, 082905, 2010).", "limits": "There is no silicon channel, gate metal or fixed charge, and the layer was put at the interface by hand. The potentials have no explicit long-range electrostatics. PET-MAD's energies favour large dipoles more than r²SCAN's do, so it probably exaggerates differences between layers. The slab's free faces can set its gap. The melt's height is fixed by an assumed volume for each oxide, which the added thickness mostly repeats.", "note": "This is one small glass. Its step scatters from glass to glass by 0.6 to 1.2 V, depending on the layer, so only the mean of many is a prediction. A state's shares are as the DFT code divides it among the atoms, and another division would give other shares.", "zero_of_the_shifts": "The blank only adds HfO₂ to HfO₂, which should shift nothing, yet its vacuum step lies 0.26 ± 0.05 V from that of the stack with no layer, for an unknown cause. So the zero of these shifts is unsure by about that much, and those from the blank were mostly more negative than the measured ones.", "threshold_shift_of_all_cells_V": {"mean": 0.167, "standard_error": 0.069, "cells": 128, "mean_from_the_stack_with_no_layer": 0.431}, "r2SCAN": {"vacuum_step_hafnia_less_silica_eV": -2.029, "slab_gap_eV": 3.501, "highest_filled_state_shares": {"O": 0.95, "Si": 0.04, "Hf": 0.0, "Al": 0.01, "Ti": 0.01}, "lowest_empty_state_shares": {"O": 0.21, "Si": 0.01, "Hf": 0.02, "Al": 0.01, "Ti": 0.75}, "threshold_shift_V": 0.974, "largest_force_left_eV_per_angstrom": 0.042, "dopants": {"Al": {"effective_coordination_number": 4.54, "oxygen_bond_angstrom": 1.833, "share_of_its_oxygens_on_Si": 0.43, "share_of_its_oxygens_on_Hf": 0.43}, "Ti": {"effective_coordination_number": 3.98, "oxygen_bond_angstrom": 1.864, "share_of_its_oxygens_on_Si": 0.44, "share_of_its_oxygens_on_Hf": 0.44}}, "Si_O_Si_bridges": 41, "oxygens_on_one_Si": 13, "O_O_bonds": 0}, "structure_from_the_learned_potentials": {"cell_angstrom": [10.5, 10.5, 29.0], "elements": "O Si O O O Si Si Si Si O O Si O O Si O O Si O O O Si O O O O O Si Si Si O O O O O Si O Si O Si O O O Si Si O O O Si Si O O Si O Si O O O O O O Si O O Si O O O O O O Si Hf O O Hf O Hf O Hf O O Hf O Hf O O O O O Hf Hf Hf O O Hf O O O Hf O Hf O Hf O O O O Hf Hf Hf Hf O Hf O O O Hf O O O O O Hf O Hf O O O O Hf O O O O Hf O O O O O Hf O O O O Al O O O O O O Al Al O O Al Al O Ti Ti Al O O", "tags": "000101101000011110101101111000110100010111000001100111101000011001010111222211211122221111112221221122221111221112222112212122111112211121222211111111111111111111111", "positions_angstrom": [[9.705, 2.914, 5.481], [5.353, 4.503, 6.892], [2.316, 9.972, 6.006], [6.33, 3.998, 10.909], [0.91, 6.389, 7.822], [10.359, 7.122, 10.883], [6.023, 8.202, 10.608], [0.956, 6.766, 6.223], [3.04, 7.056, 13.171], [6.154, 0.969, 8.088], [7.594, 1.298, 5.919], [10.492, 2.656, 8.632], [0.578, 3.699, 7.536], [9.871, 8.059, 9.645], [4.186, 2.005, 11.603], [1.42, 7.032, 10.365], [1.889, 10.007, 10.482], [9.18, 1.547, 6.258], [5.318, 9.561, 9.922], [6.654, 5.392, 6.513], [0.852, 4.364, 11.909], [2.437, 9.977, 12.0], [1.204, 1.643, 9.01], [9.889, 0.221, 10.258], [7.655, 1.754, 13.533], [3.558, 0.625, 12.156], [9.544, 5.736, 10.689], [7.882, 5.614, 7.518], [3.874, 9.891, 6.543], [2.011, 6.292, 9.008], [10.038, 7.634, 12.366], [6.051, 6.638, 9.936], [5.508, 2.968, 6.375], [3.131, 5.792, 12.172], [10.183, 0.298, 5.908], [0.75, 9.684, 6.472], [4.953, 0.424, 5.84], [8.451, 8.328, 9.015], [9.308, 1.839, 7.856], [2.367, 4.594, 11.36], [7.467, 1.223, 10.681], [3.176, 3.237, 11.669], [0.666, 5.363, 5.399], [6.073, 1.426, 6.522], [3.725, 6.947, 6.705], [9.153, 5.271, 6.674], [5.13, 4.514, 8.513], [2.353, 4.854, 9.731], [9.849, 4.238, 11.254], [10.303, 4.247, 6.215], [4.221, 5.457, 6.248], [9.943, 3.3, 9.945], [0.823, 0.109, 9.448], [7.398, 8.864, 17.596], [6.28, 4.947, 9.644], [3.804, 10.355, 8.107], [8.716, 3.61, 12.151], [2.442, 7.147, 5.769], [4.506, 8.368, 6.468], [0.769, 9.697, 8.105], [0.193, 8.203, 6.006], [8.495, 0.584, 14.295], [4.307, 9.428, 17.972], [7.91, 7.113, 8.169], [4.909, 0.551, 9.057], [2.921, 8.48, 12.385], [7.689, 4.542, 8.739], [4.512, 1.73, 10.032], [3.37, 6.848, 8.301], [5.852, 7.946, 12.15], [8.29, 9.862, 8.459], [8.305, 0.108, 9.966], [0.884, 6.608, 23.162], [0.875, 2.606, 21.594], [0.884, 5.131, 21.778], [4.382, 1.354, 23.174], [9.572, 3.502, 19.884], [2.336, 10.064, 18.094], [2.633, 5.458, 23.594], [1.104, 9.947, 14.933], [2.585, 9.143, 19.945], [3.025, 6.696, 19.402], [6.131, 4.017, 22.068], [6.134, 0.206, 23.6], [0.88, 1.351, 23.174], [7.88, 10.385, 21.78], [2.871, 1.463, 18.827], [2.835, 6.426, 16.685], [0.418, 0.841, 18.926], [9.474, 6.422, 19.423], [0.952, 2.698, 19.449], [9.994, 1.268, 17.178], [7.882, 6.607, 23.165], [4.378, 7.855, 21.587], [0.882, 10.386, 21.773], [7.94, 7.926, 19.363], [2.63, 2.648, 23.548], [7.877, 2.608, 21.588], [5.475, 6.51, 16.683], [9.583, 5.073, 17.9], [6.134, 7.897, 23.542], [7.881, 1.356, 23.172], [4.383, 10.382, 21.785], [2.632, 4.016, 22.072], [1.368, 0.558, 16.58], [5.068, 1.179, 15.907], [7.767, 3.896, 17.924], [6.125, 3.812, 19.909], [6.131, 9.269, 22.07], [9.631, 9.272, 22.058], [6.155, 0.034, 17.177], [4.316, 2.699, 19.412], [8.763, 9.843, 13.35], [4.382, 6.602, 23.169], [2.625, 7.9, 23.539], [9.624, 2.652, 23.55], [7.877, 7.857, 21.579], [0.83, 7.376, 19.522], [1.061, 5.338, 18.603], [9.633, 5.462, 23.592], [4.381, 5.131, 21.779], [6.064, 6.655, 19.439], [9.632, 7.903, 23.529], [4.502, 8.093, 19.542], [4.378, 2.604, 21.589], [2.63, 9.268, 22.064], [2.609, 8.85, 15.77], [2.611, 3.77, 19.99], [9.639, 8.862, 19.938], [0.032, 3.104, 17.538], [6.173, 5.244, 18.095], [9.633, 0.208, 23.59], [6.132, 5.456, 23.593], [8.194, 1.076, 18.032], [6.238, 9.117, 20.006], [7.664, 2.501, 19.384], [2.627, 0.206, 23.593], [5.63, 10.088, 13.582], [7.881, 5.135, 21.777], [0.884, 7.857, 21.576], [6.129, 2.648, 23.543], [9.63, 4.019, 22.073], [4.256, 4.32, 18.076], [10.422, 5.884, 16.272], [5.484, 2.233, 12.579], [7.899, 6.385, 17.429], [5.866, 8.344, 13.865], [1.791, 6.781, 14.186], [9.884, 0.899, 15.118], [1.06, 8.358, 17.83], [7.639, 8.782, 10.429], [5.575, 8.752, 15.781], [1.334, 10.422, 13.086], [6.978, 7.6, 16.328], [4.105, 7.626, 15.967], [7.539, 7.675, 14.559], [4.343, 7.25, 14.182], [7.229, 2.687, 11.826], [2.813, 5.434, 18.209], [10.354, 8.416, 15.097], [1.192, 7.076, 15.885], [5.874, 1.124, 14.248], [9.117, 8.19, 13.759], [7.383, 0.359, 15.496], [5.838, 1.465, 18.786]]}, "structure_after_r2SCAN": {"cell_angstrom": [10.5, 10.5, 29.0], "elements": "O Si O O O Si Si Si Si O O Si O O Si O O Si O O O Si O O O O O Si Si Si O O O O O Si O Si O Si O O O Si Si O O O Si Si O O Si O Si O O O O O O Si O O Si O O O O O O Si Hf O O Hf O Hf O Hf O O Hf O Hf O O O O O Hf Hf Hf O O Hf O O O Hf O Hf O Hf O O O O Hf Hf Hf Hf O Hf O O O Hf O O O O O Hf O Hf O O O O Hf O O O O Hf O O O O O Hf O O O O Al O O O O O O Al Al O O Al Al O Ti Ti Al O O", "tags": "000101101000011110101101111000110100010111000001100111101000011001010111222211211122221111112221221122221111221112222112212122111112211121222211111111111111111111111", "positions_angstrom": [[9.705, 2.914, 5.481], [5.353, 4.503, 6.892], [2.316, 9.972, 6.006], [6.316, 4.043, 10.9], [0.91, 6.389, 7.822], [10.356, 7.126, 10.819], [6.034, 8.213, 10.541], [0.956, 6.766, 6.223], [3.061, 7.061, 13.049], [6.154, 0.969, 8.088], [7.594, 1.298, 5.919], [10.492, 2.656, 8.632], [0.578, 3.699, 7.536], [9.886, 8.069, 9.59], [4.142, 2.013, 11.561], [1.432, 7.042, 10.358], [1.938, 9.99, 10.385], [9.18, 1.547, 6.258], [5.319, 9.582, 9.911], [6.654, 5.392, 6.513], [0.836, 4.42, 11.91], [2.446, 9.966, 11.902], [1.204, 1.643, 9.01], [9.895, 0.211, 10.254], [7.626, 1.79, 13.392], [3.534, 0.632, 12.134], [9.563, 5.737, 10.595], [7.882, 5.614, 7.518], [3.874, 9.891, 6.543], [2.011, 6.292, 9.008], [10.001, 7.63, 12.29], [6.045, 6.659, 9.872], [5.508, 2.968, 6.375], [3.183, 5.774, 12.088], [10.183, 0.298, 5.908], [0.75, 9.684, 6.472], [4.953, 0.424, 5.84], [8.469, 8.351, 8.964], [9.308, 1.839, 7.856], [2.344, 4.592, 11.326], [7.477, 1.257, 10.616], [3.101, 3.212, 11.652], [0.666, 5.363, 5.399], [6.073, 1.426, 6.522], [3.725, 6.947, 6.705], [9.153, 5.271, 6.674], [5.13, 4.514, 8.513], [2.319, 4.837, 9.702], [9.846, 4.266, 11.226], [10.303, 4.247, 6.215], [4.221, 5.457, 6.248], [9.953, 3.276, 9.961], [0.82, 0.114, 9.428], [7.388, 8.941, 17.4], [6.278, 4.97, 9.623], [3.804, 10.355, 8.107], [8.687, 3.688, 12.125], [2.442, 7.147, 5.769], [4.506, 8.368, 6.468], [0.769, 9.697, 8.105], [0.193, 8.203, 6.006], [8.448, 0.607, 14.132], [4.265, 9.5, 17.751], [7.91, 7.113, 8.169], [4.909, 0.551, 9.057], [2.968, 8.484, 12.27], [7.689, 4.542, 8.739], [4.484, 1.744, 10.002], [3.37, 6.848, 8.301], [5.854, 7.932, 12.072], [8.314, 9.884, 8.418], [8.312, 0.118, 9.934], [0.856, 6.709, 22.918], [0.848, 2.707, 21.35], [0.856, 5.232, 21.534], [4.354, 1.455, 22.931], [9.551, 3.612, 19.656], [2.307, 10.171, 17.896], [2.606, 5.559, 23.351], [1.07, 9.99, 14.769], [2.562, 9.227, 19.718], [2.99, 6.769, 19.195], [6.104, 4.118, 21.824], [6.106, 0.307, 23.357], [0.853, 1.452, 22.93], [7.852, 10.486, 21.536], [2.842, 1.564, 18.62], [2.791, 6.511, 16.504], [0.405, 0.933, 18.708], [9.458, 6.513, 19.189], [0.931, 2.791, 19.212], [9.975, 1.344, 16.964], [7.855, 6.708, 22.921], [4.351, 7.956, 21.343], [0.854, 10.487, 21.529], [7.935, 8.006, 19.145], [2.603, 2.749, 23.305], [7.85, 2.709, 21.345], [5.404, 6.656, 16.608], [9.551, 5.149, 17.67], [6.107, 7.998, 23.298], [7.854, 1.457, 22.929], [4.355, 10.483, 21.542], [2.604, 4.117, 21.829], [1.357, 0.651, 16.375], [5.014, 1.211, 15.75], [7.74, 3.972, 17.7], [6.095, 3.911, 19.681], [6.104, 9.37, 21.826], [9.604, 9.373, 21.815], [6.118, 0.096, 17.011], [4.293, 2.798, 19.174], [8.688, 9.852, 13.204], [4.355, 6.703, 22.926], [2.598, 8.001, 23.296], [9.597, 2.753, 23.307], [7.85, 7.958, 21.336], [0.818, 7.456, 19.287], [1.027, 5.421, 18.372], [9.606, 5.564, 23.348], [4.354, 5.232, 21.535], [6.057, 6.723, 19.287], [9.605, 8.004, 23.286], [4.49, 8.151, 19.302], [4.351, 2.705, 21.346], [2.603, 9.369, 21.821], [2.582, 8.905, 15.553], [2.589, 3.891, 19.741], [9.61, 8.966, 19.704], [0.002, 3.179, 17.315], [6.152, 5.326, 17.92], [9.606, 0.309, 23.346], [6.105, 5.557, 23.349], [8.194, 1.156, 17.857], [6.195, 9.22, 19.759], [7.645, 2.588, 19.152], [2.6, 0.307, 23.35], [5.646, 10.126, 13.409], [7.854, 5.236, 21.533], [0.857, 7.958, 21.332], [6.101, 2.75, 23.3], [9.603, 4.12, 21.83], [4.237, 4.407, 17.845], [10.37, 5.932, 16.038], [5.446, 2.278, 12.507], [7.853, 6.456, 17.237], [5.85, 8.387, 13.749], [1.762, 6.805, 14.005], [9.848, 0.927, 14.925], [1.029, 8.454, 17.612], [7.645, 8.814, 10.377], [5.546, 8.831, 15.604], [1.266, 10.382, 12.911], [6.932, 7.679, 16.172], [4.06, 7.722, 15.818], [7.508, 7.705, 14.433], [4.34, 7.256, 14.076], [7.228, 2.727, 11.753], [2.784, 5.497, 18.01], [10.315, 8.469, 14.966], [1.154, 7.118, 15.689], [5.833, 1.16, 14.102], [9.07, 8.214, 13.64], [7.354, 0.413, 15.35], [5.815, 1.57, 18.568]]}, "run_times": ["melt and quench of 2 cells with the learned potential PET-MAD, 64 runs (165 atoms): 2,324 to 6,083 s each on 4 vCPUs (AMD EPYC, Intel Xeon).", "r²SCAN relaxation, 128 runs (165 atoms): 109 to 715 s each on 16 vCPUs (AMD EPYC, Intel Xeon).", "HSE06 single point, 4 runs (165 atoms): 461 to 932 s each on 16 vCPUs (AMD EPYC, Intel Xeon)."]}